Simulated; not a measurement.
{"formula": "SrGa2Sb2O7", "space_group": "R32", "property": "Bader charges", "method": {"name": "r²SCAN, with Bader's analysis of the density", "program": "our DFT code", "known_error": "In our tests on over 100 crystals, our DFT code's and VASP's mean charges of an element differed by 0.01 e in the median, and by about 0.3 e at most, in perchlorates, where our DFT code's match a calculation with all the electrons."}, "notes": ["Sites are numbered by element in the order of the structure's list, and are given only where an element's atoms differ by 0.05 e or more.", "A Bader charge is not an oxidation state: in a salt it's usually smaller, and in an alloy it also counts how the atoms share the space.", "Our own script averages the atoms' charges, and gives any maximum of the density on a bond between two like atoms of a non-metal or metalloid to those atoms.", "The values leave out spin–orbit coupling.", "The remaining notes are on the crystal's structure and ground state.", "The gap in r²SCAN is typically 20 to 30% too narrow, by our tests."], "structure": {"cell": {"a": 5.422, "c": 23.914}, "sites": [["Sr", "3a", 0, 0, 0], ["Ga", "6c", 0, 0, 0.4249], ["Sb", "6c", 0, 0, 0.2232], ["O", "3b", 0, 0, 0.5], ["O", "18f", 0.0102, 0.6267, 0.9343]], "relaxed_in": "r²SCAN", "starting_structure": "a calculated one, made by putting other elements into a structure from the Materials Project or the Crystallography Open Database and relaxing it with the learned potential PET-OMat"}, "values": {"mean_charges_e": {"Sr": 1.71, "Ga": 1.93, "Sb": 1.87, "O": -1.33}, "charges_of_unlike_sites_e": {"O1": -1.38, "O2": -1.32}, "mean_basin_volumes_Å3": {"Sr": 18.6, "Ga": 8.8, "Sb": 23.5, "O": 17.1}}, "ground_state": {"method": "r²SCAN", "program": "our DFT code", "energy_above_hull_meV_per_atom": 32, "magnetic_order": "none"}, "run_times": {"this_property": ["Our DFT code, r²SCAN single point with Bader charges (12 atoms, 196 k-points): 13 s on 4 vCPUs (AMD EPYC)."]}}